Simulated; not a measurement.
{"formula": "ScMnPd2", "space_group": "P4/mmm", "property": "magnetocrystalline anisotropy and orbital moments", "method": {"name": "r²SCAN with spin–orbit coupling, in the projected form, by second variation, summed by tetrahedra", "program": "dft", "known_error": "On 20 ferromagnetic metals in our tests, given their measured structures and orders, it had the measured easy direction for 16 and the anisotropy constant within a factor of two for 10, but another order can reverse its sign. r²SCAN has no unique form for spins that can tilt. On 60 random magnets with small cells, in the DFT code but with smearing, older PAW data and coarser k-meshes, the spin–orbit part in its multicollinear form, which we trust less, differed from the projected form's by a median of 21%, and had the other sign for 6. In the projected form, second variation came within 10% of self-consistent runs for 56 of the 58 of those that had both."}, "notes": ["The anisotropy is for 0 K, and includes the dipolar energy. We haven't tested the orbital moments against measurements.", "The remaining notes are on the crystal's structure and ground state.", "r²SCAN can give a metal moments that are too large, or that the real one lacks, and can choose the wrong order."], "values": {"anisotropy_constant_MJ_per_m3": 0.82, "anisotropy_energy_meV_per_magnetic_atom": 0.33, "easy_axis": "c", "direction_is_clear_of_the_k_point_error": true, "orbital_moments_μB": {"spins along c": {"Mn": 0.011}, "spins along a": {"Mn": 0.012}}}, "structure": {"cell": {"a": 4.27, "c": 3.535}, "sites": [["Sc", "1a", 0, 0, 0], ["Mn", "1c", 0.5, 0.5, 0], ["Pd", "2e", 0, 0.5, 0.5]], "relaxed_in": "r²SCAN", "starting_structure": "a calculated one from the Alexandria database"}, "ground_state": {"method": "r²SCAN", "program": "dft", "energy_above_hull_meV_per_atom": 14, "magnetic_order": "antiferromagnetic"}, "notes_on_the_results": {"notes": ["In the calculated order, spins are parallel out to 3.53 Å, and opposed in all of the Mn–Mn pairs at 4.27 Å and in all at 5.54 Å. The real crystal's pattern can be another.", "Spin–orbit coupling is added to the collinear state by second variation. In r²SCAN the spin moments within atomic spheres are Mn ±4.08 μB.", "The easy axis is c. Spins at right angles to it, along a, cost 0.328 meV per magnetic atom more, so K = 0.82 MJ/m³, to within about 0.02 from the k-points and how they are summed.", "In meV per magnetic atom, the energy along a less that along c is made of +0.254 from spin–orbit coupling in second variation with smearing, +0.003 from removing the smearing and +0.072 from the dipolar fields between the atoms (without a sample's shape). Half the change in each element's spin–orbit energy is Sc −0.040, Mn −0.043, Pd +0.330. That splits what two elements cause together equally between them, and would add up to the first part if second order were exact.", "Orbital moments are means over a site's atoms, projected on orthogonalised (Löwdin) atomic orbitals, in second variation, and positive where parallel to the atom's spin.", "The dipolar part is summed over the spin density of the run without spin–orbit coupling. It leaves out each atom's field on itself, taking an atom to be all the points that lie nearest to it. With touching spheres as the atoms, it would be +0.070 meV per magnetic atom, in place of +0.072.", "In its projected form, r²SCAN sees the spin density only along the direction that is being tested, so a tilt of the spins away from that direction has no exchange field.", "The finest k-mesh has 2,592 points. The directions' energies are summed on it by tetrahedra, which have no smearing but converge more slowly with the k-mesh. The density, the spin and orbital moments and the elements' shares have a Gaussian smearing of 0.1 eV. The PAW data and the cutoff, of 528 eV, are the defaults of the DFT code."]}, "run_times": {"this_property": ["r²SCAN single point (8 atoms, 324 k-points, spin-polarised): 28 s on 4 vCPUs (Intel Xeon).", "NumPy and SciPy, dipolar sum over the spin density: 6 s on 4 vCPUs (Intel Xeon).", "r²SCAN single point with force-theorem magnetic anisotropy, continued from the converged state (8 atoms, 324 k-points, 2,592-point k-mesh for the non-self-consistent bands, spin-polarised): 4.8 min on 4 vCPUs (Intel Xeon).", "Together these used 21 vCPU-minutes."]}}